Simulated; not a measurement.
{"formula": "Sr2CaRuO6", "space_group": "Fm-3m", "property": "band gap", "method": {"name": "HSE06, without phonons or spin–orbit coupling", "program": "The DFT code, with its own PAW data", "known_error": "In our one test on a magnet of a 4d or 5d metal HSE06's gap was about 2 eV wider than the measured one, and in 44 magnetic insulators of 3d metals it missed by 0.7 eV on average."}, "notes": ["The remaining notes are on the crystal's structure and ground state.", "Without a U, r²SCAN can turn an insulating oxide or halide with moments into a metal.", "r²SCAN can give a metal moments that are too large, or that the real one lacks, and can choose the wrong order."], "caution": "Some of these results are doubtful; see the notes after them.", "structure": {"cell": {"a": 8.195}, "sites": [["Sr", "8c", 0.25, 0.25, 0.25], ["Ca", "4a", 0, 0, 0], ["Ru", "4b", 0.5, 0.5, 0.5], ["O", "24e", 0.2686, 0, 0]], "relaxed_in": "r²SCAN", "starting_structure": "a calculated one from the Alexandria database"}, "values": {"band_gap_eV": 0.55, "gap_type": null, "least_direct_gap_eV": null}, "ground_state": {"method": "r²SCAN", "program": "dft", "energy_above_hull_meV_per_atom": 48, "band_gap_eV": 0.0, "magnetic_order": "ferromagnetic"}, "notes_on_the_results": {"notes": ["By itself the majority spin has a gap of 0.55 eV, and the minority spin one of 1.66.", "The band edges were sought over the whole zone, but the least direct gap wasn't.", "HSE06's state is the lowest that the DFT code found in a search among other orbitals, spin states and valences, in the ground state's cell and magnetic order.", "It lies 22 meV per atom below the state that HSE06 reaches without a search, which has no gap.", "Its electrons have less symmetry than the structure, which wasn't relaxed in that state.", "A distortion would probably widen the gap.", "The search can miss a lower state, and doesn't try orders of the charges or orbitals that need a larger cell.", "The gap is from a k-mesh of 125 points, and changes by under 1% on one of 343.", "HSE06 can hold up moments and open a false gap in a compound of a 4d or 5d metal that is really a metal, as many ruthenates and molybdates are.", "The structure was relaxed as a metal's, since r²SCAN leaves it no gap.", "The remaining notes are on the crystal's structure and ground state.", "The crystal lies 48 meV per atom above another structure of this formula, one from Alexandria in space group P2_1/c.", "The Ru ions lie on a symmetry axis and, by a rough count from the net moment, may have their d level partly filled. Uniform strains that split it led to no clearly lower state, but no run started from a Jahn–Teller distortion that alternates from ion to ion. So r²SCAN could have missed a gap that needs such a distortion, or an order of the orbitals or charges.", "The ground state leaves out spin–orbit coupling, which is strong on Ru, and can change or remove the moments, and with them the order and any gap."]}, "run_times": {"this_property": ["HSE06 single point (10 atoms, 5×5×5 k-mesh, spin-polarised): 37 s on 16 vCPUs (Intel Xeon).", "HSE06 search for a lower state of the electrons (10 atoms, 5×5×5 k-mesh, spin-polarised): 19 min on 16 vCPUs (Intel Xeon).", "HSE06 single point with a search for the band edges (10 atoms, 5×5×5 k-mesh, spin-polarised): 44 s on 16 vCPUs (Intel Xeon).", "HSE06 single point with a search for the band edges, on a denser k-mesh (10 atoms, 7×7×7 k-mesh, spin-polarised): 1.8 min on 16 vCPUs (Intel Xeon).", "Together these used 6.0 vCPU-hours."]}}